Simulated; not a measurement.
{"step": "AlH2(CH3)* → AlH2* + CH3*", "face": "γ-TiAl(110)", "about": "Part of a network of reactions for the thermal atomic layer deposition of TiAl on itself. The slab was cut from the crystal at rev-vdW-DF2's lattice (a = 2.808, c = 4.064 Å), and is 8.4 Å thick, with its lowest 57% of atoms held and Al outermost. Its indices are those of the usual four-atom cell, whose a is √2 times that one. In rev-vdW-DF2 it had the lowest surface energy, by only 1 to 3%, of 8 endings of 5 low-index faces that aren't polar, each in its smallest cell, at chemical potentials midway between those of the film's equilibria with its two neighbouring solids. In rev-vdW-DF2's tests of this slab with Cl, CO and an adatom, a finer k-mesh than the energies' moved an energy of adsorption by up to 0.02 eV (1.3%), a wider cell (where the site was the same) by 0.02 eV (1.4%), and more held layers by 0.09 eV (6.0%), where the percentages are of those energies' mean size. The film is taken to be this form of the crystal, though it may grow in another, or be amorphous. The clean slab has no moment in rev-vdW-DF2, but r²SCAN+rVV10 has a magnetic state that is 5 meV an atom lower, which isn't used.", "method": "Plane-wave PAW DFT in our DFT code. rev-vdW-DF2 made the structures and vibrations, from starts that learned potentials proposed, and r²SCAN+rVV10, optB88-vdW and RPBE are single points on those structures. optB88-vdW is close kin to rev-vdW-DF2, so their agreement shows little, and RPBE has no dispersion, so it binds large fragments too weakly. A star marks what is adsorbed. Each fragment is alone in its cell on a clean face, where a film that grows is crowded and rough. Energies are electronic, with no zero-point energy unless they say so. The slab is Al48Ti36, with its lowest 48 atoms held, in a cell of 1.37 nm² by 25 Å, with a dipole correction. Its k-mesh is 2×2 shifted for structures and 3×3 for energies, which are extrapolated from a Gaussian smearing of 0.2 eV. Each energy had a search for lower electronic states. rev-vdW-DF2's also tested for a magnet, and the other methods have spin only where it found one. Wavenumbers are with the slab held still, so by the reduced mass the stretch of a bond to one of its atoms is too low, by up to about half where that atom is much the lighter. Reactants and products are each at their lowest found, and apart, from runs that aren't among those timed here. Free molecules and solids were relaxed in rev-vdW-DF2 too, in cells and meshes of their own, and each method has one cutoff for them and the slab. Atoms count as bonded within 1.22 times the sum of their covalent radii plus 0.1 Å, and hollows of different stacking aren't told apart.", "search": "The learned potential PET-MAD began 18 scans and 40 guesses with the bonds half made, and refined the lowest, which it also tried at 24 other places. Another learned potential climbed from 32 copies of the lowest tops. DFT tried 3 of the lowest paths, and a lower one may exist. Moves between sites and conformers are taken to be faster than the step. One calculator jumped between all these structures, which is the likely cause of any warning on its trajectory's energy.", "known_errors": ["Against 15 barriers of small molecules on Ru, Rh, Ir and NiAl, derived from measurements (three are those of functionals that match molecular beams, one of them RPBE), the mean absolute error was 0.41 eV (46% of the mean size) in rev-vdW-DF2, 0.50 (55%) in r²SCAN+rVV10, 0.35 (39%) in optB88-vdW and 0.16 (18%) in RPBE. On average rev-vdW-DF2 put the 7 from the gas 0.56 eV (77%) too low, the 5 splittings on the surface 0.29 eV (31%) too low and the 3 recombinations 0.28 eV (22%) too high. In rev-vdW-DF2, 29 differences between them of over 0.2 eV (0.87 on average) were 58% off, and 86% had the right sign. So rev-vdW-DF2 missed our pass mark (0.2 eV and 25%, with differences under 50% off and 85% right in sign). RPBE met it. Trends between faces are barely tested. No measured case had a halogen, a precursor or a large ligand, or was on Mo or a silicide.", "In all 26 whole reactions that were checked against tabulated enthalpies (of metal halides, carbonyls and RuO₄), all four methods put the way from the gaseous precursor to the film too far uphill, by a mean 1.6 to 1.9 eV a molecule (47% to 57% of the mean size). Their spread doesn't show this error, and how it's shared among the steps is unknown.", "A random 162 steps were searched again on PET-MAD alone, about three times as hard and from another seed. In rev-vdW-DF2 its top was over 0.1 eV lower (about 14% of a typical barrier) in 24, and that much higher in 11. Only 10 of the lower ones were converged saddles that lead to the products, and those were at most 0.5 eV lower.", "As a test of the program alone, VASP made r²SCAN+rVV10 single points on the same structures for 1099 steps of smaller fragments without spin. Its barriers differed from our DFT code's by a mean 0.004 eV (0.6% of their mean size), and by at most 0.03."], "outcome": "The top is a saddle that was converged on DFT's forces, with a negative curvature along its mode. DFT relaxations from its two sides gave the structures before and after it. Those could stop at 0.05 eV/Å, so either may be a shelf and no true minimum.", "reaction_energy_eV": {"rev-vdW-DF2": 0.55, "r²SCAN+rVV10": 0.63, "optB88-vdW": 0.49, "RPBE": 0.45, "range": "0.18 eV, 34% of their mean size (0.14 eV without RPBE)", "signs": "agree"}, "in_rev-vdW-DF2": {"apart": {"AlH2(CH3)*": "Al to 2 Al and 2 Ti; H to 1 Al; H to 1 Al and 1 Ti", "AlH2*": "Al to 4 Al and 1 Ti; H to 1 Al", "CH3*": "C to 1 Al"}, "along_the_path": {"before": {"eV_against_the_top_on_the_structures_mesh": -0.84, "parting_Al1–C2_Å": 1.97, "bonded": "Al to 4 Al and 1 Ti; H to 1 Al (×2)"}, "top": {"eV_against_the_top_on_the_structures_mesh": 0.0, "parting_Al1–C2_Å": 2.71, "bonded": "Al to 4 Al and 1 Ti; C to 1 Al; H to 1 Al (×2)"}, "after": {"eV_against_the_top_on_the_structures_mesh": -0.03, "parting_Al1–C2_Å": 3.15, "bonded": "Al to 4 Al and 1 Ti; C to 1 Al; H to 1 Al (×2)"}}, "at_the_top": {"bonds_to_the_slab_Å": {"Al1–Al(s)": [2.59, 2.64, 2.78, 2.93], "Al1–Ti(s)": [2.61], "C2–Al(s)": [2.07], "H6–Al(s)": [1.83], "H7–Al(s)": [1.93]}, "own_bonds_Å": {"C2–H3": 1.1, "C2–H4": 1.11, "C2–H5": 1.11, "Al1–H6": 1.75, "Al1–H7": 1.73}, "bader_charge_e": -1.56, "bader_charges_e": {"Al1": 0.87, "C2": -0.75, "H3": -0.0, "H4": 0.01, "H5": -0.03, "H6": -0.84, "H7": -0.82}, "work_function_eV": {"clean": 4.29, "with_it": 4.32}, "d_band_centre_of_the_bonded_atoms_when_clean_eV": 1.13, "largest_move_of_a_slab_atom_Å": 0.35, "wavenumbers_cm-1": "103i 79 113 174 235 249 404 475 522 568 618 707 1008 1174 1284 1344 1376 1398 2872 2924 2985", "structure_Å": "Al1 0.00 0.00 1.23; C2 2.07 -1.31 2.40; H3 2.55 -0.42 2.85; H4 2.65 -2.19 2.72; H5 1.09 -1.44 2.90; H6 -1.17 -1.16 1.81; H7 -1.04 1.24 1.83; Ti(s) 0.20 0.06 -1.37; Al(s) 2.20 1.49 -0.02; Al(s) -1.86 1.50 0.11; Al(s) 2.27 -1.35 0.34; Al(s) -1.89 -1.39 0.13"}}, "notes": ["No barrier was sought between the gas and its adsorbed state."], "run_times": ["a search for a fragment's poses with the learned potential PET-MAD (91 atoms): 185 s on 16 vCPUs (AMD EPYC).", "a search for a step's saddles with the learned potential PET-MAD (91 atoms): 1,309 s on 16 vCPUs (Intel Xeon).", "rev-vdW-DF2 search for a saddle and its ends in our DFT code, with the learned potential PET-MAD choosing the steps, 2 runs (91 atoms): 392 to 2,388 s each on 16 vCPUs (AMD EPYC, Intel Xeon).", "rev-vdW-DF2 relaxation of a slab in our DFT code (84 atoms): 24 s on 16 vCPUs (AMD EPYC).", "rev-vdW-DF2 single point on a slab in our DFT code, with a search for lower electronic states, 3 runs (84 to 91 atoms): 22 to 269 s each on 16 vCPUs (AMD EPYC).", "r²SCAN+rVV10 single point on a slab in our DFT code, with a search for lower electronic states, 2 runs (84 to 91 atoms): 85 to 162 s each on 16 vCPUs (AMD EPYC).", "optB88-vdW single point on a slab in our DFT code, with a search for lower electronic states, 2 runs (84 to 91 atoms): 35 to 41 s each on 16 vCPUs (AMD EPYC).", "RPBE single point on a slab in our DFT code, with a search for lower electronic states, 2 runs (84 to 91 atoms): 26 to 115 s each on 16 vCPUs (AMD EPYC, Intel Xeon).", "searches for saddles and their ends with a learned potential, and not DFT (91 atoms): 51 s on one shared H100.", "rev-vdW-DF2 force constants of an adsorbate by finite differences in our DFT code, 2 runs (91 atoms): 202 to 293 s each on 16 vCPUs (AMD EPYC)."]}